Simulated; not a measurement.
{"formula": "ZnNiCrO(PO4)2", "space_group": "Pnma", "property": "refractive index and optical absorption", "method": {"name": "r²SCAN+U by independent particles, moved to HSE06's gap, without excitons, local fields, phonons or spin–orbit coupling", "program": "dft", "known_error": "We have no test on magnets, and in our tests on 54 other crystals with direct gaps over 1.2 eV, it missed the refractive index measured below the gap by 3% on average."}, "notes": ["The onsets share the error of HSE06's gap. In our tests on 44 magnetic insulators of 3d metals, HSE06 missed the measured gap, mostly an edge of absorption, by 0.7 eV on average, and was usually too wide.", "The remaining notes are on the crystal's structure and ground state.", "In our tests on oxides, the gap in r²SCAN with a U missed measured ones by 0.5 eV on average, and was about as often too wide as too narrow.", "r²SCAN+U can choose the wrong magnetic order, or give one to a crystal that really has none."], "caution": "Some of these results are doubtful; see the notes after them.", "values": {"refractive_index_at_long_wavelengths": 1.88, "electronic_permittivity": 3.53, "refractive_index_at_589_nm": 1.95, "refractive_index_at_589_nm_by_polarisation": {"along a": 1.92, "along b": 1.84, "along c": 2.08}, "birefringence_at_long_wavelengths": 0.153, "birefringence_at_589_nm": 0.243, "abbe_number": null, "onset_of_direct_absorption_at_1_per_μm_eV": 2.75, "onset_above_band_gap_eV": 0.29, "onset_of_direct_absorption_at_10_per_μm_eV": 3.13, "direct_absorption_at_589_nm_per_μm": 0, "efficiency_of_an_ideal_solar_cell_0.5_μm_thick_by_direct_absorption_percent": 7.7}, "structure": {"cell": {"a": 13.885, "b": 6.168, "c": 7.355}, "sites": [["Zn", "4c", 0.222, 0.25, 0.0677], ["Ni", "4a", 0, 0, 0], ["Cr", "4c", 0.1158, 0.25, 0.6456], ["P", "4c", 0.3031, 0.25, 0.6175], ["P", "4c", 0.4322, 0.25, 0.1485], ["O", "4c", 0.0135, 0.25, 0.4882], ["O", "4c", 0.0531, 0.25, 0.8478], ["O", "4c", 0.2258, 0.25, 0.4681], ["O", "4c", 0.2388, 0.25, 0.7936], ["O", "4c", 0.4757, 0.25, 0.3377], ["O", "8d", 0.1378, 0.5602, 0.6233], ["O", "8d", 0.1391, 0.536, 0.1111]], "relaxed_in": "r²SCAN+U (U = 2.4 eV on Ni and 1 eV on Cr)", "starting_structure": "a calculated one from the Materials Project"}, "ground_state": {"method": "r²SCAN+U", "program": "dft", "energy_above_hull_meV_per_atom": 53, "magnetic_order": "ferrimagnetic"}, "notes_on_the_results": {"notes": ["Every transition is moved up by 1.55 eV, which makes the least direct gap 2.46 eV, as in HSE06. That is also its band gap.", "The transition across r²SCAN+U's least direct gap, at Γ, is forbidden or nearly so: its Kane energy 2|p|²/m is under 0.01 eV. No transition at that point up to 3.0 eV higher has a mean Kane energy of 1 eV.", "Some polarisation reaches 1 per μm at 2.72 eV, and each has done so by 2.95 eV. But they don't all reach it at once until 3.28 eV. By axis, it is first reached at 2.95 eV along a, 2.73 eV along b and 2.75 eV along c.", "Up to 9 eV, the mean ε₂, smoothed by 0.1 eV, has peaks of 1.7 at 3.3 eV, 2.4 at 6.1 eV and 2.7 at 8.2 eV.", "The mean index rises by 0.0886 from 656 to 486 nm, for an Abbe number of 10.7, which doesn't count, since the crystal absorbs at or near those wavelengths.", "Sunlight (AM1.5G) offers 6.7 mA/cm² above the band gap of 2.46 eV, of which a film 500 nm thick on a mirror, with no reflection at its front, absorbs 3.9. With only the radiative loss of a perfect absorber with that gap, a film's efficiency would be 7.7%. That is as uncertain as the absorption near the edge.", "The shift exceeds the gap that it corrects, so the strength of the absorption near the edge is uncertain. Where that absorption is strong, the index is uncertain too, even at long wavelengths. In a magnet one shift for all transitions is crude, and those within an ion's own shell, which colour many such crystals, are missing."]}, "run_times": {"this_property": ["HSE06 single point with band energies (56 atoms, 18 k-points, bands at 6 k-points, spin-polarised): 3.4 min on 32 vCPUs (Intel Xeon).", "r²SCAN+U single point with independent-particle optics (56 atoms, 64 k-points, 401 bands, k·p interpolation between the k-points, spin-polarised): 2.1 min on 16 vCPUs (AMD EPYC).", "r²SCAN+U single point with independent-particle optics (56 atoms, 64 k-points, 1 k-point for the optics, 109 empty bands, spin-polarised): 1.8 min on 16 vCPUs (AMD EPYC).", "Together these used 2.8 vCPU-hours."]}}